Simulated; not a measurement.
{"material": "Hg₀.₁₈₇₅Mg₀.₈₁₂₅Se/GaAs₀.₇₅Sb₀.₂₅ on InP(110)", "family": "junctions between semiconductors of different families", "design": {"substrate": "InP", "face": "110", "first": "Hg0.1875Mg0.8125Se", "second": "GaAs0.75Sb0.25"}, "junction": "Hg₀.₁₈₇₅Mg₀.₈₁₂₅Se/GaAs₀.₇₅Sb₀.₂₅ on InP(110)", "substrate": "InP", "face": "110", "method": "VASP. Each layer is strained to the substrate's lattice and relaxed in r²SCAN+rVV10. Its band edges are HSE06's, plus the shift that spin–orbit coupling gives the valence edge in r²SCAN. A superlattice of the two, relaxed in r²SCAN, lines them up. An alloy's conduction edge is the centre of its lowest unfolded valley. Its valence edge comes from the centre of its cell's three top levels, split again by the standard three-band formula, with its parents' calculated splitting under this strain and the cell's own strength of spin–orbit coupling.", "check_against_measurements": {"summary": "Against 14 measured junctions between families, the barrier for holes missed by 0.38 eV on average and by up to 0.75. Ten have germanium or its tin alloy as one side, six of them from one laboratory, and all ten steps came out too large in size. Only two join a III–V to a II–VI, and both came out about 0.2 eV too small. The other two, with silicon and copper chloride, came out 0.6 eV too small, and silicon-rich layers were left out of these rules after that was seen. Ten were measured on (001), where the offset depends on the interface's make-up, and all were calculated on (110). Barriers for electrons missed by 0.34 on average, their changes were no better than predicting none, and the gaps weren't scored.", "properties": {"barrier for holes": {"bar": "missed, with values 0.38 eV off on average against a bar of 0.34, though its error in a change is 0.17 where predicting no change has 0.49", "least_change_taken_as_resolved": "0.65 eV"}}, "failed": {"barrier for electrons": "an error in a change of 0.34 eV, against a bar of 0.17 and 0.33 for predicting no change"}}, "limits": "The atoms are at rest and the interfaces abrupt. Each layer is taken as coherent and uniform, whether or not it could be grown so. This method's gaps are mostly too small, by up to about 0.3 eV in cubic III–V compounds, 0.5 in cubic II–VI ones and 0.9 in ZnO, so it can close a narrow gap that is really open. Real interfaces between families mix and dope each other, which is left out. Against the centre of the top levels in cells of 256 atoms, in r²SCAN without spin–orbit coupling, an alloy's valence edge was mostly within 0.04 eV, but up to 0.12 too low in alloys of very unlike anions, whose highest, partly localised level lay up to 0.18 above it. The small cell also mixes the valleys, so the conduction edge can lie 0.3 eV above the cell's lowest level, and is then uncertain by about 0.1.", "definition": "A barrier is the step in energy that a carrier meets in passing from the first layer into the second, as the mean of the superlattice's two interfaces. For electrons it is the second layer's conduction edge less the first's, and for holes the first layer's valence edge less the second's.", "barriers_eV": {"HSE06": {"electrons": -0.364, "holes": -1.588}, "HSE06 with spin–orbit coupling": {"electrons": -0.364, "holes": -1.597}}, "alignment_as_calculated": "of type I, with both carriers in the second layer, though its smaller barrier is near enough to zero for the method's error to change the type", "first_layer": {"material": "Hg0.1875Mg0.8125Se", "cell": "one special quasirandom structure of 32 atoms", "unstrained_a_by_Vegards_law_A": 5.977, "mean_strain_in_plane_percent": -1.54, "strain_along_growth_axis_percent": 1.37, "mean_tensile_stress_in_plane_GPa": -1.2, "mean_bond_lengths_A": {"Hg–Se": 2.66, "Mg–Se": 2.555}, "band_gap_eV": {"HSE06": 2.543, "HSE06 with spin–orbit coupling": 2.463}, "HSE06_valleys_above_conduction_edge_eV": {"Γ": [0.0], "X": [1.41, 1.41, 1.34], "Δ": [1.57, 1.57, 1.49], "L": [1.9, 1.92, 1.71, 1.71]}, "splitting_of_top_two_valence_bands_from_its_parents_under_this_strain_eV": 0.082, "small_cells_own_highest_level_above_the_valence_edge_eV": 0.119, "structure_before_relaxing": {"cell_A": [[8.323, 0.0, 0.0], [0.0, 11.77, 0.0], [0.0, 0.0, 8.532]], "symbols": ["Hg", "Se", "Mg", "Se", "Mg", "Se", "Mg", "Se", "Hg", "Se", "Mg", "Se", "Mg", "Se", "Mg", "Se", "Mg", "Se", "Mg", "Se", "Mg", "Se", "Mg", "Se", "Hg", "Se", "Mg", "Se", "Mg", "Se", "Mg", "Se"], "positions_A": [[0.0, 0.0, 1.066], [0.0, 1.471, 3.199], [2.081, 2.942, 3.199], [2.081, 4.414, 1.066], [0.0, 0.0, 5.332], [0.0, 1.471, 7.465], [2.081, 2.942, 7.465], [2.081, 4.414, 5.332], [0.0, 5.885, 1.066], [0.0, 7.356, 3.199], [2.081, 8.828, 3.199], [2.081, 10.299, 1.066], [0.0, 5.885, 5.332], [0.0, 7.356, 7.465], [2.081, 8.828, 7.465], [2.081, 10.299, 5.332], [4.161, 0.0, 1.066], [4.161, 1.471, 3.199], [6.242, 2.942, 3.199], [6.242, 4.414, 1.066], [4.161, 0.0, 5.332], [4.161, 1.471, 7.465], [6.242, 2.942, 7.465], [6.242, 4.414, 5.332], [4.161, 5.885, 1.066], [4.161, 7.356, 3.199], [6.242, 8.828, 3.199], [6.242, 10.299, 1.066], [4.161, 5.885, 5.332], [4.161, 7.356, 7.465], [6.242, 8.828, 7.465], [6.242, 10.299, 5.332]]}, "structure_after_relaxing": {"cell_A": [[8.323, 0.0, 0.0], [0.0, 11.77, 0.0], [0.0, 0.0, 8.568]], "symbols": ["Hg", "Se", "Mg", "Se", "Mg", "Se", "Mg", "Se", "Hg", "Se", "Mg", "Se", "Mg", "Se", "Mg", "Se", "Mg", "Se", "Mg", "Se", "Mg", "Se", "Mg", "Se", "Hg", "Se", "Mg", "Se", "Mg", "Se", "Mg", "Se"], "positions_A": [[-0.0, 0.019, 1.062], [0.0, 1.488, 3.289], [2.086, 2.943, 3.253], [2.076, 4.272, 1.07], [0.0, -0.025, 5.344], [0.001, 1.486, 7.406], [2.087, 2.946, 7.457], [2.083, 4.412, 5.356], [0.0, 5.93, 1.064], [-0.001, 7.385, 3.289], [2.082, 8.839, 3.238], [2.157, 10.226, 1.084], [-0.0, 5.894, 5.37], [-0.0, 7.413, 7.428], [2.083, 8.88, 7.483], [2.093, 10.298, 5.349], [4.161, 0.039, 1.074], [4.162, 1.452, 3.218], [6.238, 2.943, 3.253], [6.247, 4.272, 1.07], [4.161, 0.032, 5.348], [4.162, 1.446, 7.488], [6.237, 2.946, 7.457], [6.24, 4.411, 5.357], [4.161, 5.919, 1.059], [4.161, 7.372, 3.286], [6.239, 8.84, 3.236], [6.165, 10.227, 1.083], [4.162, 5.894, 5.368], [4.162, 7.402, 7.425], [6.24, 8.88, 7.483], [6.23, 10.298, 5.348]]}}, "second_layer": {"material": "GaAs0.75Sb0.25", "cell": "one special quasirandom structure of 32 atoms", "unstrained_a_by_Vegards_law_A": 5.766, "mean_strain_in_plane_percent": 2.06, "strain_along_growth_axis_percent": -0.92, "mean_tensile_stress_in_plane_GPa": 2.9, "mean_bond_lengths_A": {"Ga–As": 2.493, "Ga–Sb": 2.623}, "band_gap_eV": {"HSE06": 0.591, "HSE06 with spin–orbit coupling": 0.501}, "HSE06_valleys_above_conduction_edge_eV": {"Γ": [0.0], "L": [0.44, 0.44, 0.72, 0.72], "X": [1.16, 1.15, 1.02], "Δ": [1.04, 1.04, 1.04]}, "splitting_of_top_two_valence_bands_from_its_parents_under_this_strain_eV": 0.169, "small_cells_own_highest_level_above_the_valence_edge_eV": -0.007, "structure_before_relaxing": {"cell_A": [[8.323, 0.0, 0.0], [0.0, 11.77, 0.0], [0.0, 0.0, 8.055]], "symbols": ["Ga", "As", "Ga", "As", "Ga", "As", "Ga", "As", "Ga", "As", "Ga", "As", "Ga", "Sb", "Ga", "As", "Ga", "As", "Ga", "As", "Ga", "Sb", "Ga", "Sb", "Ga", "As", "Ga", "As", "Ga", "Sb", "Ga", "As"], "positions_A": [[0.0, 0.0, 1.007], [0.0, 1.471, 3.021], [2.081, 2.942, 3.021], [2.081, 4.414, 1.007], [0.0, 0.0, 5.034], [0.0, 1.471, 7.048], [2.081, 2.942, 7.048], [2.081, 4.414, 5.034], [0.0, 5.885, 1.007], [0.0, 7.356, 3.021], [2.081, 8.828, 3.021], [2.081, 10.299, 1.007], [0.0, 5.885, 5.034], [0.0, 7.356, 7.048], [2.081, 8.828, 7.048], [2.081, 10.299, 5.034], [4.161, 0.0, 1.007], [4.161, 1.471, 3.021], [6.242, 2.942, 3.021], [6.242, 4.414, 1.007], [4.161, 0.0, 5.034], [4.161, 1.471, 7.048], [6.242, 2.942, 7.048], [6.242, 4.414, 5.034], [4.161, 5.885, 1.007], [4.161, 7.356, 3.021], [6.242, 8.828, 3.021], [6.242, 10.299, 1.007], [4.161, 5.885, 5.034], [4.161, 7.356, 7.048], [6.242, 8.828, 7.048], [6.242, 10.299, 5.034]]}, "structure_after_relaxing": {"cell_A": [[8.323, 0.0, 0.0], [0.0, 11.77, 0.0], [0.0, 0.0, 8.079]], "symbols": ["Ga", "As", "Ga", "As", "Ga", "As", "Ga", "As", "Ga", "As", "Ga", "As", "Ga", "Sb", "Ga", "As", "Ga", "As", "Ga", "As", "Ga", "Sb", "Ga", "Sb", "Ga", "As", "Ga", "As", "Ga", "Sb", "Ga", "As"], "positions_A": [[0.014, -0.006, 1.035], [0.012, 1.46, 3.014], [2.076, 2.887, 3.021], [2.065, 4.397, 1.054], [0.001, 0.017, 5.026], [0.019, 1.459, 7.088], [1.998, 2.998, 7.074], [2.058, 4.397, 5.002], [0.002, 5.816, 1.111], [0.019, 7.387, 3.006], [2.067, 8.816, 3.011], [2.067, 10.34, 1.061], [0.091, 5.901, 4.941], [0.015, 7.396, 7.084], [2.078, 8.998, 7.087], [2.067, 10.334, 5.002], [4.149, -0.082, 1.106], [4.146, 1.448, 3.014], [6.24, 2.808, 2.959], [6.259, 4.388, 1.07], [4.162, -0.065, 4.949], [4.156, 1.463, 7.081], [6.342, 2.93, 7.165], [6.255, 4.409, 5.014], [4.159, 5.802, 1.095], [4.143, 7.378, 3.013], [6.258, 8.793, 3.028], [6.255, 10.33, 1.056], [4.06, 5.874, 4.961], [4.143, 7.399, 7.083], [6.242, 8.974, 7.064], [6.257, 10.334, 4.998]]}}, "superlattice_before_relaxing": {"cell_A": [[8.323, 0.0, 0.0], [0.0, 11.77, 0.0], [0.0, 0.0, 33.295]], "symbols": ["Hg", "Se", "Mg", "Se", "Mg", "Se", "Mg", "Se", "Hg", "Se", "Mg", "Se", "Mg", "Se", "Mg", "Se", "Mg", "Se", "Mg", "Se", "Mg", "Se", "Mg", "Se", "Hg", "Se", "Mg", "Se", "Mg", "Se", "Mg", "Se", "Hg", "Se", "Mg", "Se", "Mg", "Se", "Mg", "Se", "Hg", "Se", "Mg", "Se", "Mg", "Se", "Mg", "Se", "Mg", "Se", "Mg", "Se", "Mg", "Se", "Mg", "Se", "Hg", "Se", "Mg", "Se", "Mg", "Se", "Mg", "Se", "Ga", "As", "Ga", "As", "Ga", "As", "Ga", "As", "Ga", "As", "Ga", "As", "Ga", "Sb", "Ga", "As", "Ga", "As", "Ga", "As", "Ga", "Sb", "Ga", "Sb", "Ga", "As", "Ga", "As", "Ga", "Sb", "Ga", "As", "Ga", "As", "Ga", "As", "Ga", "As", "Ga", "As", "Ga", "As", "Ga", "As", "Ga", "Sb", "Ga", "As", "Ga", "As", "Ga", "As", "Ga", "Sb", "Ga", "Sb", "Ga", "As", "Ga", "As", "Ga", "Sb", "Ga", "As"], "positions_A": [[8.323, 0.019, 1.062], [0.0, 1.488, 3.289], [2.086, 2.943, 3.253], [2.076, 4.272, 1.07], [0.0, 11.745, 5.344], [0.001, 1.486, 7.406], [2.087, 2.946, 7.457], [2.083, 4.412, 5.356], [0.0, 5.93, 1.064], [8.322, 7.385, 3.289], [2.082, 8.839, 3.238], [2.157, 10.226, 1.084], [8.322, 5.894, 5.37], [8.323, 7.413, 7.428], [2.083, 8.88, 7.483], [2.093, 10.298, 5.349], [4.161, 0.039, 1.074], [4.162, 1.452, 3.218], [6.238, 2.943, 3.253], [6.247, 4.272, 1.07], [4.161, 0.032, 5.348], [4.162, 1.446, 7.488], [6.237, 2.946, 7.457], [6.24, 4.411, 5.357], [4.161, 5.919, 1.059], [4.161, 7.372, 3.286], [6.239, 8.84, 3.236], [6.165, 10.227, 1.083], [4.162, 5.894, 5.368], [4.162, 7.402, 7.425], [6.24, 8.88, 7.483], [6.23, 10.298, 5.348], [8.323, 0.019, 9.63], [0.0, 1.488, 11.857], [2.086, 2.943, 11.821], [2.076, 4.272, 9.638], [0.0, 11.745, 13.912], [0.001, 1.486, 15.974], [2.087, 2.946, 16.025], [2.083, 4.412, 13.925], [0.0, 5.93, 9.632], [8.322, 7.385, 11.857], [2.082, 8.839, 11.806], [2.157, 10.226, 9.652], [8.322, 5.894, 13.938], [8.323, 7.413, 15.996], [2.083, 8.88, 16.051], [2.093, 10.298, 13.917], [4.161, 0.039, 9.642], [4.162, 1.452, 11.786], [6.238, 2.943, 11.821], [6.247, 4.272, 9.638], [4.161, 0.032, 13.916], [4.162, 1.446, 16.056], [6.237, 2.946, 16.026], [6.24, 4.411, 13.925], [4.161, 5.919, 9.628], [4.161, 7.372, 11.855], [6.239, 8.84, 11.805], [6.165, 10.227, 9.651], [4.162, 5.894, 13.936], [4.162, 7.402, 15.993], [6.24, 8.88, 16.051], [6.23, 10.298, 13.916], [0.014, 11.764, 18.171], [0.012, 1.46, 20.151], [2.076, 2.887, 20.158], [2.065, 4.397, 18.191], [0.001, 0.017, 22.162], [0.019, 1.459, 24.224], [1.998, 2.998, 24.21], [2.058, 4.397, 22.138], [0.002, 5.816, 18.248], [0.019, 7.387, 20.143], [2.067, 8.816, 20.147], [2.067, 10.34, 18.198], [0.091, 5.901, 22.077], [0.015, 7.396, 24.22], [2.078, 8.998, 24.224], [2.067, 10.334, 22.139], [4.149, 11.688, 18.243], [4.146, 1.448, 20.15], [6.24, 2.808, 20.095], [6.259, 4.388, 18.207], [4.162, 11.705, 22.086], [4.156, 1.463, 24.217], [6.342, 2.93, 24.301], [6.255, 4.409, 22.15], [4.159, 5.802, 18.231], [4.143, 7.378, 20.149], [6.258, 8.793, 20.164], [6.255, 10.33, 18.192], [4.06, 5.874, 22.097], [4.143, 7.399, 24.219], [6.242, 8.974, 24.201], [6.257, 10.334, 22.134], [0.014, 11.764, 26.25], [0.012, 1.46, 28.23], [2.076, 2.887, 28.237], [2.065, 4.397, 26.27], [0.001, 0.017, 30.242], [0.019, 1.459, 32.303], [1.998, 2.998, 32.29], [2.058, 4.397, 30.218], [0.002, 5.816, 26.327], [0.019, 7.387, 28.222], [2.067, 8.816, 28.227], [2.067, 10.34, 26.277], [0.091, 5.901, 30.157], [0.015, 7.396, 32.3], [2.078, 8.998, 32.303], [2.067, 10.334, 30.218], [4.149, 11.688, 26.322], [4.146, 1.448, 28.229], [6.24, 2.808, 28.175], [6.259, 4.388, 26.286], [4.162, 11.705, 30.165], [4.156, 1.463, 32.297], [6.342, 2.93, 32.381], [6.255, 4.409, 30.23], [4.159, 5.802, 26.311], [4.143, 7.378, 28.229], [6.258, 8.793, 28.244], [6.255, 10.33, 26.272], [4.06, 5.874, 30.177], [4.143, 7.399, 32.299], [6.242, 8.974, 32.28], [6.257, 10.334, 30.214]]}, "superlattice_after_relaxing": {"cell_A": [[8.323, 0.0, 0.0], [0.0, 11.77, 0.0], [0.0, 0.0, 33.295]], "symbols": ["Hg", "Se", "Mg", "Se", "Mg", "Se", "Mg", "Se", "Hg", "Se", "Mg", "Se", "Mg", "Se", "Mg", "Se", "Mg", "Se", "Mg", "Se", "Mg", "Se", "Mg", "Se", "Hg", "Se", "Mg", "Se", "Mg", "Se", "Mg", "Se", "Hg", "Se", "Mg", "Se", "Mg", "Se", "Mg", "Se", "Hg", "Se", "Mg", "Se", "Mg", "Se", "Mg", "Se", "Mg", "Se", "Mg", "Se", "Mg", "Se", "Mg", "Se", "Hg", "Se", "Mg", "Se", "Mg", "Se", "Mg", "Se", "Ga", "As", "Ga", "As", "Ga", "As", "Ga", "As", "Ga", "As", "Ga", "As", "Ga", "Sb", "Ga", "As", "Ga", "As", "Ga", "As", "Ga", "Sb", "Ga", "Sb", "Ga", "As", "Ga", "As", "Ga", "Sb", "Ga", "As", "Ga", "As", "Ga", "As", "Ga", "As", "Ga", "As", "Ga", "As", "Ga", "As", "Ga", "Sb", "Ga", "As", "Ga", "As", "Ga", "As", "Ga", "Sb", "Ga", "Sb", "Ga", "As", "Ga", "As", "Ga", "Sb", "Ga", "As"], "positions_A": [[8.35, 0.241, 0.901], [0.007, 1.332, 3.366], [2.079, 2.788, 3.266], [2.045, 4.179, 1.083], [0.004, 11.584, 5.409], [0.002, 1.336, 7.468], [2.098, 2.788, 7.498], [2.093, 4.244, 5.389], [-0.008, 5.959, 1.03], [8.319, 7.221, 3.414], [2.072, 8.662, 3.279], [2.067, 10.186, 1.166], [8.325, 5.705, 5.451], [8.324, 7.246, 7.497], [2.085, 8.705, 7.523], [2.091, 10.132, 5.395], [4.165, -0.148, 1.297], [4.161, 1.314, 3.375], [6.249, 2.774, 3.326], [6.272, 4.173, 1.17], [4.161, -0.155, 5.463], [4.161, 1.286, 7.575], [6.227, 2.781, 7.516], [6.233, 4.248, 5.423], [4.164, 5.889, 1.003], [4.169, 7.232, 3.363], [6.256, 8.683, 3.251], [6.27, 10.187, 1.11], [4.162, 5.734, 5.418], [4.162, 7.234, 7.488], [6.239, 8.708, 7.514], [6.235, 10.137, 5.382], [8.323, -0.116, 9.704], [0.002, 1.338, 11.951], [2.097, 2.783, 11.848], [2.079, 4.12, 9.683], [0.0, 11.616, 14.023], [-0.002, 1.347, 16.138], [2.083, 2.878, 16.122], [2.084, 4.246, 13.953], [0.002, 5.785, 9.713], [8.323, 7.255, 11.935], [2.083, 8.711, 11.833], [2.155, 10.076, 9.684], [8.323, 5.718, 13.975], [8.32, 7.214, 16.09], [2.078, 8.743, 16.099], [2.081, 10.145, 13.959], [4.161, -0.121, 9.709], [4.16, 1.28, 11.858], [6.226, 2.775, 11.838], [6.244, 4.125, 9.686], [4.161, -0.15, 13.979], [4.164, 1.343, 16.093], [6.241, 2.881, 16.085], [6.238, 4.25, 13.926], [4.16, 5.783, 9.713], [4.16, 7.242, 11.946], [6.239, 8.712, 11.835], [6.168, 10.075, 9.681], [4.161, 5.724, 13.998], [4.164, 7.223, 16.111], [6.244, 8.756, 16.116], [6.242, 10.145, 13.964], [0.01, 11.745, 18.247], [0.014, 1.607, 20.09], [2.079, 3.054, 20.11], [2.085, 4.526, 18.142], [-0.001, 0.17, 22.109], [0.02, 1.611, 24.167], [1.998, 3.15, 24.171], [2.059, 4.538, 22.102], [0.001, 5.887, 18.22], [0.02, 7.547, 20.05], [2.075, 8.985, 20.112], [2.082, 10.39, 18.109], [0.09, 6.039, 21.981], [0.016, 7.541, 24.136], [2.08, 9.148, 24.178], [2.067, 10.49, 22.103], [4.153, 11.749, 18.203], [4.146, 1.601, 20.043], [6.242, 2.973, 20.003], [6.239, 4.527, 18.095], [4.165, 11.86, 22.0], [4.154, 1.609, 24.149], [6.341, 3.075, 24.26], [6.258, 4.537, 22.094], [4.161, 5.9, 18.244], [4.144, 7.544, 20.091], [6.251, 8.954, 20.142], [6.242, 10.392, 18.144], [4.065, 6.01, 22.02], [4.143, 7.543, 24.145], [6.242, 9.118, 24.164], [6.258, 10.483, 22.11], [0.012, 11.916, 26.182], [0.012, 1.617, 28.152], [2.078, 3.044, 28.195], [2.064, 4.55, 26.227], [-0.002, 0.147, 30.131], [0.007, 1.663, 32.095], [2.049, 3.056, 32.177], [2.071, 4.555, 30.183], [0.0, 5.97, 26.252], [0.012, 7.526, 28.163], [2.061, 8.957, 28.189], [2.063, 10.485, 26.238], [0.089, 6.031, 30.095], [0.023, 7.579, 32.194], [2.087, 9.135, 32.23], [2.075, 10.504, 30.172], [4.146, 11.839, 26.264], [4.147, 1.609, 28.172], [6.241, 2.97, 28.152], [6.258, 4.538, 26.247], [4.161, 11.897, 30.125], [4.129, 1.479, 32.351], [6.262, 2.976, 32.32], [6.238, 4.563, 30.236], [4.159, 5.951, 26.239], [4.142, 7.533, 28.152], [6.254, 8.944, 28.202], [6.255, 10.479, 26.232], [4.06, 6.032, 30.088], [4.137, 7.56, 32.196], [6.236, 9.085, 32.184], [6.244, 10.502, 30.164]]}, "run_times": ["r²SCAN+rVV10 relaxation of a strained layer in VASP, 2 runs (32 atoms): 1,249 to 3,240 s each on 16 vCPUs (AMD EPYC).", "r²SCAN and HSE06 levels of a strained layer in VASP, 2 runs (32 atoms): 1,167 to 2,289 s each on 16 vCPUs (AMD EPYC).", "r²SCAN levels of a strained layer, without and with spin–orbit coupling, in VASP, 2 runs (32 atoms): 386 to 701 s each on 16 vCPUs (AMD EPYC).", "r²SCAN relaxation of the superlattice in VASP (128 atoms): 3,503 s on 60 vCPUs (Intel Xeon)."]}